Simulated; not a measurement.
{"formula": "Gd3Y13O24", "space_group": "C2", "property": "surface energy and band edges", "of": {"face": "(0 0 1)", "terminations": ["Gd3YO6, with YO2 at 1.63 Å beneath it as cut", "YO2, with Y2O at 0.24 Å beneath it as cut"]}, "method": {"name": "r²SCAN on a slab, with HSE06 for the band edges that are marked so", "program": "dft", "known_error": "Magnets with a gap are untested, and on ten faces of other crystals ionisation energies were on average 0.8 eV too low in r²SCAN and 0.4 eV off in HSE06, and up to 1.7 and 1.1 too low."}, "notes": ["The slab was started in the crystal's magnetic order, and no other was tried at the face.", "The band edges are the crystal's own, and leave out the face's states in the gap, which either side may hold.", "The moments are sizes, for each element's outermost atoms, however deep those lie. Each is within a sphere whose radius is about 0.4 of its atom's shortest bond, so a change in that bond at the face changes the value by that alone.", "The cut breaks 8.7 Y–O (2.26 to 2.33 Å) and 6.2 Gd–O (2.28 to 2.38 Å) bonds per nm², for the two new faces together.", "The slab's two sides differ, so its energy and stress are their means, and any pair of numbers is in the order of the terminations.", "The slab's atoms weren't shaken in DFT, so any distortion that orders the orbitals at the face may have been missed. In our tests with a U on six faces whose ions have a choice of orbitals, shaking lowered two surface energies, by 12 and 23%.", "The slab is bare and stoichiometric. A learned potential (PET-OMat, with Tb for Gd) chose its cut and starting positions, from which r²SCAN relaxed it, with its middle held. A reconstruction may have been missed.", "The remaining notes are on the crystal's structure and ground state.", "The gap in r²SCAN is typically 20 to 30% too narrow, by our tests.", "r²SCAN can choose the wrong magnetic order, or give one to a crystal that really has none."], "caution": "Some of these results are doubtful; see the notes after them.", "structure": {"cell": {"a": 15.044, "b": 10.648, "c": 10.641, "beta": 134.94}, "sites": [["Gd", "2a", 0, 0, 0], ["Gd", "4c", 0.2178, 0.5314, 0.968], ["Y", "2a", 0, 0.4981, 0], ["Y", "2b", 0, 0.064, 0.5], ["Y", "2b", 0, 0.5648, 0.5], ["Y", "4c", 0.0017, 0.2825, 0.253], ["Y", "4c", 0.0014, 0.7808, 0.251], ["Y", "4c", 0.2179, 0.0319, 0.4684], ["Y", "4c", 0.2495, 0.7822, 0.7164], ["Y", "4c", 0.2497, 0.281, 0.7818], ["O", "4c", 0.0979, 0.411, 0.7054], ["O", "4c", 0.0978, 0.6519, 0.99], ["O", "4c", 0.0983, 0.9116, 0.4887], ["O", "4c", 0.1, 0.1533, 0.2111], ["O", "4c", 0.1281, 0.1422, 0.7789], ["O", "4c", 0.1291, 0.9189, 0.9773], ["O", "4c", 0.1302, 0.423, 0.2818], ["O", "4c", 0.13, 0.6408, 0.4784], ["O", "4c", 0.1387, 0.3776, 0.0193], ["O", "4c", 0.1389, 0.6848, 0.7581], ["O", "4c", 0.1411, 0.1825, 0.5215], ["O", "4c", 0.1432, 0.8797, 0.2647]], "relaxed_in": "r²SCAN", "starting_structure": "a calculated one from the Materials Project", "slab": {"atoms": 120, "thickness_A": 22.6, "surface_cell": {"a": 9.22, "b": 9.22, "gamma": 109.4}}}, "values": {"mean_surface_energy_J_per_m2": 1.31, "ionisation_energy_eV": [4.85, 5.16], "electron_affinity_eV": [0.45, 0.76], "ionisation_energy_hse06_eV": [5.57, 5.91], "electron_affinity_hse06_eV": [0.07, 0.41], "filled_surface_states_above_valence_top_eV": 0.42, "empty_surface_states_below_conduction_bottom_eV": 0.79, "mean_tensile_surface_stress_averaged_over_directions_N_per_m": 0.3, "outer_atoms_move_out_from_slab_middle_A": [{"Gd": -0.12, "O": {"least": -0.26, "greatest": 0.03}, "Y": -0.19}, {"O": -0.06, "Y": -0.21}], "moment_within_spheres_of_topmost_atoms_μB": [{"Gd": 6.77}, {"Gd": 6.85}], "their_moment_within_spheres_in_the_crystal_μB": [{"Gd": 6.85}, {"Gd": 6.85}]}, "ground_state": {"method": "r²SCAN", "program": "dft", "energy_above_hull_meV_per_atom": 1, "magnetic_order": "ferrimagnetic", "kind_of_order_is_decided_in_this_method": false}, "notes_on_the_results": {"notes": ["The lowest of the face's empty states lies only 1.24 eV under the lower of the two vacuum levels. If it's on that side, it may reach well outside the face.", "Another cut of this face gives 1.34 J/m², as the mean of its two sides.", "The remaining notes are on the crystal's structure and ground state.", "The magnetic order is undecided, since the lowest states are too close to rank with confidence."]}, "run_times": {"this_property": ["The learned potential PET-OMat, first guess at the structure, which DFT may not use (40 atoms): 10 s on 4 vCPUs (AMD EPYC).", "The learned potential PET-OMat, screening and relaxations of candidate slabs, 4 runs: from 57 s (at most 96 atoms, 1 face) to 2.9 min (at most 200 atoms, 7 faces) on 16 vCPUs, summing to 8.6 min.", "r²SCAN single point, 23 runs (spin-polarised): from 37 s (40 atoms, 32 k-points) to 8.5 min (240 atoms, 4 k-points, cell with vacuum) on 16 vCPUs (AMD EPYC), summing to 67 min.", "r²SCAN relaxation in a fixed cell, 9 runs (4 k-points, spin-polarised, cell with vacuum): from 90 s (80 atoms, 5 steps) to 6.4 min (160 atoms, 5 steps) on 16 vCPUs (AMD EPYC), summing to 23 min.", "r²SCAN relaxation in a fixed cell (240 atoms, 4 k-points, spin-polarised, cell with vacuum, 5 steps): 7.5 min on 32 vCPUs (AMD EPYC).", "r²SCAN single point with band energies, 7 runs (spin-polarised): from 18 s (40 atoms, 2×2×2 k-mesh, bands at 1 k-point) to 31 min (240 atoms, 4 k-points, bands at 14 k-points, cell with vacuum) on 16 vCPUs, summing to 60 min.", "HSE06 single point with band energies (40 atoms, 2×2×2 k-mesh, bands at 2 k-points, spin-polarised): 2.3 min on 16 vCPUs (AMD EPYC).", "HSE06 single point, 5 runs (spin-polarised, cell with vacuum): from 4.6 min (80 atoms, 4 k-points) to 5.3 min (160 atoms, 1 k-point) on 16 vCPUs (AMD EPYC), summing to 25 min.", "Together these used 54 vCPU-hours.", "These runs were for 5 cuts of its faces together."]}}